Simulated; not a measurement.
{"property": "formation energy and charge levels of a defect in a 2D semiconductor or insulator", "host": "monolayer MoSe₂ (2H)", "formula": "MoSe2", "defect": "Zr on a site of Mo beside a vacancy on a site of Se", "symbol": "Zr_Mo–v_Se", "series": ["Atoms on a site of Mo, beside a vacancy on a site of Se, in monolayer MoSe₂, with what is put in changing", "Monolayers with Zr on the site of a cation beside a vacancy on the site of an anion, with the host changing"], "method": "Plane-wave PAW DFT in our DFT code, on a free-standing monolayer that repeats only in its plane, with no symmetry and no vibrations. r²SCAN+rVV10 made 69 rough relaxations in a cell of 48 sites at one k-point, from different sites, remade bonds, random moves and net spins, and from the lowest neutral shapes among 120 relaxations in the learned potential PET-MAD and in another. r²SCAN+rVV10 relaxed the lowest few at each charge in the main cell of 108 sites at Γ, and HSE06, which has no dispersion here, relaxed the lowest few of those, and each charge's shape at the next. r²SCAN+rVV10 also tried HSE06's lowest. rev-vdW-DF2 relaxed only r²SCAN+rVV10's lowest, or failing that HSE06's. Each of these three functionals has its own lattice, which is held. Forces were brought under 0.025 eV/Å. The charges from −2 to +2 were tried. The screened hybrid is a single point on HSE06's structure. It is r²SCAN with a share of exact exchange that follows the sheet's calculated screening, from 6% at short range to 100% at long range. Spin–orbit coupling is only in the values that name it, which are single points with any moment along the normal. Each listed charge's lowest state in the main cell was tested by our DFT code's search for lower electronic states. A charged cell is corrected to a lone defect by our own form of the dielectric-slab correction (after Komsa and others, Phys. Rev. X 4, 031044), with r²SCAN+rVV10's static polarisabilities and the far atoms' potentials.", "lab_check_and_known_error": "This kind missed its lab check for levels, sites and ionisation energies, and passed it for the type of doping. The levels were measured by tunnelling in Mo and W dichalcogenides on substrates, while these sheets are free, and are themselves uncertain by 0.1 to 0.35 eV. With spin–orbit shifts added, HSE06's one-electron levels missed 21 measured depths by 0.30 eV on average (14% of the gap, against a mark of 10%), mostly by being shallower, and ordered 87% of clearly different pairs rightly. Its charge transition levels missed 12 by 0.29 eV (15%), the screened hybrid's by 0.27 (14%), and both ordered only 55% rightly. HSE06 had the measured type of doping in 24 of 26 cases, and the site, shape or spin in 10 of 14, some of them measured on thicker crystals, and two hosts' ionisation energies missed by 3% on average. Before doubtful measurements were set aside those were 25 of 29, 10 of 15 and, for three hosts, 6%. No formation energy was checked against a measurement. In r²SCAN+rVV10, and mostly in Mo and W dichalcogenides, a cell about twice as large moved formation energies and levels by 0.02 eV on average (under 1% of the mean energy or gap), though a shallow carrier's can move by 0.2. In that functional VASP repeated 49 formation energies to 0.02 eV on average (0.7% of their mean size), and 99 levels to under 0.01 eV (0.3% of the gap). In 59 cases from across this kind, a search with three times the starts found an HSE06 state that was over 0.1 eV lower (4% of a typical gap) at 10 of 195 charges, by up to 0.85 eV, though at none in a Mo or W dichalcogenide.", "definitions": "A defect counts as named while its guests stay near their sites and no other atom leaves its own by most of a bond. Other defects of the same atoms, such as swaps, weren't searched in full. Charge transition levels are thermodynamic, between the lowest shapes and spins found at each charge, and include the weakly screened energy of charging a sheet in vacuum. Of the band gaps, only the screened hybrid's and G₀W₀'s have that energy too, so a level just beyond another method's edge (a negative depth) can be inside a free sheet's gap. The screened hybrid's depths can be a few tenths of an eV too large, as its gap is mostly wider than G₀W₀'s and lacks spin–orbit coupling. A substrate or a dielectric would narrow the gap, and make donors and acceptors shallower. A carrier spreads over the cell if its mean weight on the outer half of the atoms is over 60% of that on all. A charge that is only such a carrier isn't counted, and a method that doesn't hold a charge has no value for its levels. A defect that is positive at mid-gap acts as a donor, and one that is negative as an acceptor, while a neutral one may still be a deep trap. There two charges are given where a level lies within 0.1 eV, and a neutral defect's spread carrier counts as given up. The screening length is 2π times the in-plane polarisability. One-electron levels are Kohn–Sham eigenvalues above that method's valence band, aligned by the far atoms with no charge correction. They're among the ten bands on either side of the last filled one, less those that spread over the cell. Without spin or spin–orbit coupling each holds two electrons. HSE06's solid reservoirs have r²SCAN+rVV10's cells, which are scaled to its own minimum unless they hold layers, chains or molecules. In a limit that is rich in one of the host's elements, the monolayer sets the other's, and no further compound is considered. A method in which the monolayer is unstable against its elements has no such limits. Heights count from the bent sheet, and nearest atoms are in Å from the defect's middle, with z along the normal. Moments are Hirshfeld's. A small v is a vacancy.", "notes": ["Zr_Mo–v_Se(+1) has another spin within 0.05 eV in HSE06, so its spin is undecided.", "Zr_Mo–v_Se(0) has another spin within 0.05 eV in HSE06, so its spin is undecided.", "Zr_Mo–v_Se(-1) ended with other moments in r²SCAN+rVV10 with spin–orbit coupling than it started with.", "In HSE06 the level to the charge +2 lies well inside the valence band, and isn't listed."], "host_values": {"lattice_constants_Å": {"HSE06": [3.281], "r²SCAN+rVV10": [3.304], "rev-vdW-DF2": [3.304]}, "bonds_in_HSE06_Å": {"Mo–Se": [2.51]}, "band_gap_eV": {"HSE06": 1.98, "screened hybrid": 2.44, "r²SCAN+rVV10": 1.57, "rev-vdW-DF2": 1.49, "r²SCAN+rVV10 with spin–orbit coupling": 1.46, "G₀W₀ from r²SCAN, on HSE06's structure": 2.18}, "valence_band_from_the_vacuum_eV": {"HSE06": -5.72, "screened hybrid": -5.99, "r²SCAN+rVV10": -5.58, "rev-vdW-DF2": -5.53, "r²SCAN+rVV10 with spin–orbit coupling": -5.48}, "static_screening_length_in_r²SCAN+rVV10_Å": 49.5, "carriers_trapped_by_the_perfect_sheet": {"about": "In the same cells and methods, the sheet with no defect was searched for a pair of holes or of electrons that traps itself, from joined atoms and broken bonds, and in HSE06 for a single carrier, from a few distortions. A positive depth means that they are lower trapped than in the band, and a negative one that the state is metastable. No barrier to trapping was calculated, and none of this was checked against a measurement.", "states": [{"carriers": "an electron", "structure_in_HSE06": "No bond is made or broken. The largest moment is 0.53 μB, on Mo.", "transition": "(0/-1)", "below_the_conduction_band_eV": {"HSE06": -0.29, "screened hybrid": -0.07}}]}, "formation_energy_eV_per_formula_unit": {"HSE06": -2.31, "r²SCAN+rVV10": -2.05, "rev-vdW-DF2": -1.85}}, "formation_energy_when_neutral_eV": {"from hcp Zr, bcc Mo and solid Se (P3_121)": {"HSE06": 1.89, "r²SCAN+rVV10": 1.81, "rev-vdW-DF2": 1.92}, "on the two limits": "They are lower bounds, since a guest's own compounds with the host's elements may form first, which can raise them by several eV.", "Mo-rich, with Zr from hcp Zr": {"HSE06": 0.74, "r²SCAN+rVV10": 0.79, "rev-vdW-DF2": 0.99}, "Se-rich, with Zr from hcp Zr": {"HSE06": -0.42, "r²SCAN+rVV10": -0.24, "rev-vdW-DF2": 0.07}}, "energy_to_part_it_into_its_two_neutral_defects_eV": {"HSE06": 0.36, "r²SCAN+rVV10": 0.3, "rev-vdW-DF2": 0.25}, "charge_with_the_Fermi_level_at_mid_gap": {"HSE06": "-1", "screened hybrid": "-1", "r²SCAN+rVV10": "-1", "rev-vdW-DF2": "-1"}, "charges_stable_within_the_gap": {"HSE06": [0, -1, -2], "screened hybrid": [1, 0, -1, -2]}, "charge_transition_levels": [{"transition": "(+1/0)", "from_the_vacuum_eV": {"HSE06": -5.79, "screened hybrid": -5.8, "r²SCAN+rVV10": -5.77, "rev-vdW-DF2": -5.74, "r²SCAN+rVV10 with spin–orbit coupling": -5.75}, "above_the_valence_band_eV": {"HSE06": -0.07, "screened hybrid": 0.19, "r²SCAN+rVV10": -0.19, "rev-vdW-DF2": -0.21, "r²SCAN+rVV10 with spin–orbit coupling": -0.27}, "below_the_conduction_band_eV": {"HSE06": 2.05, "screened hybrid": 2.25, "r²SCAN+rVV10": 1.76, "rev-vdW-DF2": 1.7, "r²SCAN+rVV10 with spin–orbit coupling": 1.73}}, {"transition": "(0/-1)", "from_the_vacuum_eV": {"HSE06": -4.98, "screened hybrid": -4.98, "r²SCAN+rVV10": -4.97, "rev-vdW-DF2": -5.04, "r²SCAN+rVV10 with spin–orbit coupling": -4.96}, "above_the_valence_band_eV": {"HSE06": 0.74, "screened hybrid": 1.0, "r²SCAN+rVV10": 0.61, "rev-vdW-DF2": 0.5, "r²SCAN+rVV10 with spin–orbit coupling": 0.52}, "below_the_conduction_band_eV": {"HSE06": 1.23, "screened hybrid": 1.43, "r²SCAN+rVV10": 0.96, "rev-vdW-DF2": 1.0, "r²SCAN+rVV10 with spin–orbit coupling": 0.94}}, {"transition": "(-1/-2)", "from_the_vacuum_eV": {"HSE06": -4.15, "screened hybrid": -4.19, "r²SCAN+rVV10": -4.19, "rev-vdW-DF2": -4.24, "r²SCAN+rVV10 with spin–orbit coupling": -4.18}, "above_the_valence_band_eV": {"HSE06": 1.58, "screened hybrid": 1.8, "r²SCAN+rVV10": 1.39, "rev-vdW-DF2": 1.29, "r²SCAN+rVV10 with spin–orbit coupling": 1.3}, "below_the_conduction_band_eV": {"HSE06": 0.4, "screened hybrid": 0.64, "r²SCAN+rVV10": 0.18, "rev-vdW-DF2": 0.2, "r²SCAN+rVV10 with spin–orbit coupling": 0.16}}], "agreement_of_the_methods": "HSE06, r²SCAN+rVV10 and rev-vdW-DF2 agree on the sign of the formation energy from the elements, and span 0.11 eV, or 6% of the largest. HSE06, screened hybrid, r²SCAN+rVV10 and rev-vdW-DF2 agree on its charge at mid-gap. From the vacuum, the 4 functionals' (+1/0) levels span 0.06 eV, or 3% of HSE06's gap. From the vacuum, the 4 functionals' (0/-1) levels span 0.07 eV, or 4% of HSE06's gap. From the vacuum, the 4 functionals' (-1/-2) levels span 0.09 eV, or 5% of HSE06's gap.", "states": [{"charge": 1, "method": "HSE06", "net_spin_μB": 3, "structure": "One Zr lies 0.06 Å sideways from a site of Mo, with 5 Se at 2.59 (×2), 2.61 and 2.63 (×2) Å and 6 Mo at 3.27, 3.29, 3.39 (×3) and 3.43 Å. A site of Se is empty, and around it Mo–Mo is 3.31 Å, against 3.28 Å in the perfect sheet. The two sites are 2.51 Å apart.", "largest_moments_μB": ["Mo 0.90", "Mo 0.41", "Mo 0.40", "Zr 0.36", "Mo 0.26", "Mo 0.23", "Se 0.09"], "Bader_charges_e": ["Zr +1.77"], "one_electron_levels_in_the_gap_eV": {"HSE06": ["1.10: up, empty, 68% on Mo, 27% on Se, 5% on Zr", "1.56: up, empty, 62% on Mo, 33% on Se, 6% on Zr", "1.84: up, empty, 66% on Mo, 29% on Se, 5% on Zr", "0.52: down, empty, 64% on Mo, 27% on Se, 9% on Zr", "0.68: down, empty, 57% on Mo, 31% on Se, 13% on Zr", "0.78: down, empty, 60% on Mo, 28% on Se, 12% on Zr", "1.76: down, empty, 72% on Mo, 26% on Se"], "r²SCAN+rVV10 with spin–orbit coupling": ["0.10: empty", "0.23: empty", "0.29: empty", "0.73: empty", "1.18: empty", "1.25: empty", "1.41: empty"]}, "charge_correction_eV": 0.7, "nearest_atoms": ["Zr 0.02 -0.92 -0.08", "Se -1.73 -1.93 1.63", "Se 1.69 -1.93 1.65", "Se 1.70 -1.99 -1.73", "Se -0.02 1.05 -1.78", "Se -1.75 -1.99 -1.71", "Mo 1.64 1.94 -0.13", "Mo -1.67 2.01 -0.18", "Se -3.19 0.93 1.55", "Se 3.19 0.95 1.58", "Se -1.62 3.74 1.59", "Se 1.60 3.73 1.58", "Mo 3.28 -0.94 -0.05", "Mo 1.70 -3.86 -0.01", "Mo -3.37 -0.99 -0.06", "Mo -1.73 -3.87 -0.01"], "next_states_found": [{"higher_by_eV": {"HSE06": 0.02}, "net_spin_μB": 1, "structure": "One Zr lies 0.07 Å sideways from a site of Mo, with 5 Se at 2.59, 2.61 (×2) and 2.63 (×2) Å and 6 Mo at 3.26, 3.29, 3.39 (×3) and 3.44 Å. A site of Se is empty, and around it Mo–Mo is 3.31 Å, against 3.28 Å in the perfect sheet. The two sites are 2.51 Å apart. Its moments are opposed (a broken-symmetry state), so this isn't a true gap between multiplets."}, {"higher_by_eV": {"HSE06": 0.34}, "net_spin_μB": 5, "structure": "One Zr lies 0.06 Å sideways from a site of Mo, with 5 Se at 2.62 (×3) and 2.63 (×2) Å and 6 Mo at 3.37 (×2), 3.40 (×3) and 3.42 Å. A site of Se is empty, and around it Mo–Mo is 3.51 Å, against 3.28 Å in the perfect sheet. The two sites are 2.52 Å apart."}]}, {"charge": 0, "method": "HSE06", "net_spin_μB": 2, "structure": "One Zr lies 0.07 Å sideways from a site of Mo, with 5 Se at 2.59 and 2.62 (×4) Å and 6 Mo at 3.27 (×2), 3.30 (×2) and 3.42 (×2) Å. A site of Se is empty, and around it Mo–Mo is 3.30 Å, against 3.28 Å in the perfect sheet. The two sites are 2.51 Å apart.", "largest_moments_μB": ["Mo 0.41", "Mo 0.41", "Mo 0.39", "Mo 0.39", "Zr 0.28", "Se 0.08", "Mo -0.07"], "Bader_charges_e": ["Zr +1.74"], "one_electron_levels_in_the_gap_eV": {"HSE06": ["1.32: up, empty, 70% on Mo, 27% on Se", "1.83: up, empty, 72% on Mo, 28% on Se", "0.76: down, empty, 56% on Mo, 31% on Se, 13% on Zr", "0.88: down, empty, 63% on Mo, 26% on Se, 11% on Zr", "1.86: down, empty, 73% on Mo, 24% on Se"], "r²SCAN+rVV10 with spin–orbit coupling": ["0.30: empty", "0.34: empty", "0.87: empty", "1.25: empty", "1.40: empty"]}, "nearest_atoms": ["Zr 0.00 -0.91 -0.08", "Se -1.71 -1.94 1.64", "Se 1.70 -1.94 1.64", "Se 0.00 1.02 -1.80", "Se 1.72 -2.00 -1.73", "Se -1.71 -2.00 -1.73", "Mo 1.65 1.91 -0.15", "Mo -1.65 1.91 -0.15", "Se 3.19 0.93 1.58", "Se -3.19 0.93 1.57", "Se -1.61 3.71 1.58", "Se 1.61 3.71 1.58", "Mo 3.30 -0.95 -0.05", "Mo -3.31 -0.95 -0.06", "Mo 1.73 -3.87 -0.01", "Mo -1.73 -3.87 -0.01"], "next_states_found": [{"higher_by_eV": {"HSE06": 0.01}, "net_spin_μB": 0, "structure": "One Zr lies 0.07 Å sideways from a site of Mo, with 5 Se at 2.59 and 2.62 (×4) Å and 6 Mo at 3.27 (×2), 3.30 (×2) and 3.43 (×2) Å. A site of Se is empty, and around it Mo–Mo is 3.29 Å, against 3.28 Å in the perfect sheet. The two sites are 2.51 Å apart. Its moments are opposed (a broken-symmetry state), so this isn't a true gap between multiplets."}, {"higher_by_eV": {"HSE06": 0.26}, "net_spin_μB": 0, "structure": "One Zr lies 0.06 Å along the normal and 0.24 Å sideways from a site of Mo, with 5 Se at 2.59 and 2.67 (×4) Å and 6 Mo at 3.07 (×2), 3.31 (×2) and 3.57 (×2) Å. A site of Se is empty, and around it Mo–Mo is 3.16 Å, against 3.28 Å in the perfect sheet. The two sites are 2.52 Å apart."}]}, {"charge": -1, "method": "HSE06", "net_spin_μB": 1, "structure": "One Zr lies on a site of Mo, with 5 Se at 2.61 Å and 6 Mo at 3.30 (×2) and 3.33 (×4) Å. A site of Se is empty, and around it Mo–Mo is 3.28 Å, against 3.28 Å in the perfect sheet. The two sites are 2.52 Å apart.", "largest_moments_μB": ["Mo 0.39", "Mo 0.39", "Zr 0.15", "Se 0.08", "Mo -0.05", "Mo -0.05"], "Bader_charges_e": ["Zr +1.74"], "one_electron_levels_in_the_gap_eV": {"HSE06": ["0.13 (×2): up, filled, 66% on Mo, 28% on Se, 6% on Zr", "1.41: up, empty, 71% on Mo, 27% on Se", "0.05: down, filled, 67% on Mo, 28% on Se, 5% on Zr", "0.14: down, filled, 61% on Mo, 29% on Se, 9% on Zr", "0.17: down, filled, 66% on Mo, 28% on Se, 6% on Zr", "0.99: down, empty, 61% on Mo, 28% on Se, 12% on Zr", "1.91: down, empty, 76% on Mo, 22% on Se"], "r²SCAN+rVV10 with spin–orbit coupling": ["0.09 (×4): filled", "0.44: empty", "1.35: empty", "1.38: empty", "1.46: empty"]}, "charge_correction_eV": 0.72, "nearest_atoms": ["Zr 0.00 -0.95 -0.09", "Se 1.70 -1.90 1.66", "Se -1.70 -1.90 1.66", "Se 1.72 -1.96 -1.76", "Se -1.72 -1.96 -1.76", "Se 0.00 1.04 -1.78", "Mo -1.64 1.95 -0.15", "Mo 1.64 1.95 -0.15", "Se 3.19 0.96 1.57", "Se -3.19 0.96 1.57", "Se -1.60 3.75 1.58", "Se 1.60 3.75 1.58", "Mo 3.30 -0.92 -0.06", "Mo -3.30 -0.92 -0.06", "Mo 1.67 -3.81 -0.02", "Mo -1.67 -3.81 -0.02"], "next_states_found": [{"higher_by_eV": {"HSE06": 0.04}, "net_spin_μB": 1, "structure": "One Zr lies 0.18 Å sideways from a site of Mo, with 5 Se at 2.60 and 2.65 (×4) Å and 6 Mo at 3.12 (×2), 3.30 (×2) and 3.50 (×2) Å. A site of Se is empty, and around it Mo–Mo is 3.14 Å, against 3.28 Å in the perfect sheet. The two sites are 2.52 Å apart."}, {"higher_by_eV": {"HSE06": 0.32}, "net_spin_μB": 3, "structure": "One Zr lies 0.07 Å sideways from a site of Mo, with 5 Se at 2.57, 2.59, 2.62 (×2) and 2.64 Å and 6 Mo at 3.24, 3.29, 3.32, 3.36, 3.42 and 3.46 Å. A site of Se is empty, and around it Mo–Mo is 3.47 Å, against 3.28 Å in the perfect sheet. The two sites are 2.51 Å apart."}]}, {"charge": -2, "method": "HSE06", "net_spin_μB": 0, "structure": "One Zr lies 0.10 Å sideways from a site of Mo, with 5 Se at 2.62 Å and 6 Mo at 3.19 (×2), 3.30 (×2) and 3.40 (×2) Å. A site of Se is empty, and around it Mo–Mo is 3.11 Å, against 3.28 Å in the perfect sheet. The two sites are 2.52 Å apart.", "Bader_charges_e": ["Zr +1.72"], "one_electron_levels_in_the_gap_eV": {"HSE06": ["0.13: filled, 70% on Mo, 26% on Se", "0.25 (×2): filled, 58% on Mo, 30% on Se, 12% on Zr", "0.29: filled, 63% on Mo, 30% on Se, 7% on Zr"], "r²SCAN+rVV10 with spin–orbit coupling": ["0.06 (×2): filled", "0.18 (×2): filled", "0.22 (×2): filled", "0.28 (×2): filled"]}, "charge_correction_eV": 2.92, "nearest_atoms": ["Zr 0.00 -0.90 -0.10", "Se -1.68 -1.93 1.64", "Se 1.68 -1.93 1.64", "Mo 1.56 1.88 -0.17", "Mo -1.56 1.88 -0.18", "Se 1.70 -2.00 -1.75", "Se -1.70 -2.00 -1.75", "Se 0.00 0.99 -1.92", "Se 3.13 0.92 1.55", "Se -3.13 0.92 1.54", "Se -1.57 3.67 1.56", "Se 1.57 3.67 1.56", "Mo 3.29 -0.98 -0.06", "Mo -3.30 -0.98 -0.06", "Mo 1.66 -3.86 -0.02", "Mo -1.66 -3.86 -0.02"]}], "run_times": ["r²SCAN+rVV10 single point in our DFT code (48 atoms): 16 s on 4 vCPUs (AMD EPYC).", "r²SCAN+rVV10 rough relaxations of the search, up to eight in turn, in our DFT code, 17 runs (47 atoms): 46 to 3,213 s each on 4 vCPUs (AMD EPYC, Intel Xeon).", "relaxations with a learned potential, and not DFT (47 atoms): 10 s on one shared H100.", "relaxations with the learned potential PET-MAD, and not DFT (47 atoms): 64 s on 16 vCPUs (Intel Xeon).", "r²SCAN+rVV10 single point in our DFT code, 7 runs (107 to 108 atoms): 37 to 253 s each on 16 vCPUs (AMD EPYC, Intel Xeon).", "r²SCAN+rVV10 relaxation in our DFT code, 13 runs (107 atoms): 86 to 691 s each on 16 vCPUs (AMD EPYC, Intel Xeon, Intel Xeon 6975P-C, Intel Xeon Platinum 8488C).", "HSE06 single point in our DFT code (108 atoms): 18 s on one H200.", "HSE06 relaxation in our DFT code, 14 runs (107 atoms): 168 to 1,700 s each on 16 vCPUs (AMD EPYC, AMD EPYC 9755, Intel Xeon).", "HSE06 relaxation in our DFT code (107 atoms): 20 s on one H100.", "HSE06 search for a lower electronic state in our DFT code, 5 runs (107 atoms): 43 to 75 s each on one H100.", "r²SCAN+rVV10 search for a lower electronic state in our DFT code, 6 runs (107 atoms): 282 to 2,344 s each on 16 vCPUs (AMD EPYC, Intel Xeon).", "screened hybrid single point in our DFT code (108 atoms): 23 s on one H200.", "screened hybrid single point with a search for a lower electronic state in our DFT code, 5 runs (107 atoms): 49 to 120 s each on one H100.", "rev-vdW-DF2 single point in our DFT code (108 atoms): 30 s on 16 vCPUs (AMD EPYC).", "rev-vdW-DF2 relaxation with a search for a lower electronic state in our DFT code, 5 runs (107 atoms): 168 to 550 s each on 16 vCPUs (AMD EPYC, Intel Xeon).", "r²SCAN+rVV10 spin–orbit single point in our DFT code (108 atoms): 14 s on one H200.", "r²SCAN+rVV10 spin–orbit single point with a search for a lower electronic state in our DFT code, 5 runs (107 atoms): 21 to 113 s each on one H100."]}